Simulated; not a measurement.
{"formula": "CaSeO4", "space_group": "Cmcm", "property": "band gap", "method": {"name": "HSE06, without phonons or spin–orbit coupling, but for the values that name the coupling", "program": "dft", "known_error": "In our tests on crystals other than halides to which it gave 4 to 6 eV, HSE06 missed 14 measured band gaps by 0.4 eV on average, nearly always too narrow, and 28 edges of absorption by as much, either way."}, "notes": ["Coordinates of k are in the reciprocal axes of the conventional cell."], "structure": {"cell": {"a": 7.233, "b": 6.424, "c": 7.197}, "sites": [["Ca", "4c", 0, 0.1376, 0.25], ["Se", "4c", 0, 0.6446, 0.25], ["O", "8f", 0, 0.1971, 0.5706], ["O", "8g", 0.1817, 0.491, 0.25]], "relaxed_in": "r²SCAN", "starting_structure": "a calculated one from the Open Quantum Materials Database"}, "values": {"band_gap_eV": 5.93, "gap_type": "indirect", "valence_top_at": "zone-boundary point k = (1, 0, 0)", "conduction_bottom_at": "Γ", "least_direct_gap_eV": 6.36, "least_direct_gap_at": "Γ", "band_gap_with_spin_orbit_eV": 5.93}, "ground_state": {"method": "r²SCAN", "program": "dft", "energy_above_hull_meV_per_atom": 0, "band_gap_eV": 4.61, "magnetic_order": "none"}, "notes_on_the_results": {"notes": ["Spin–orbit coupling doesn't change the gap in r²SCAN on this structure, and so is taken not to change HSE06's."]}, "run_times": {"this_property": ["HSE06 single point (12 atoms, 32 k-points): 11 s on 16 vCPUs (AMD EPYC).", "r²SCAN+SOC single point with band energies (12 atoms, 72 k-points, with a search for the band edges over many further k-points): 10 s on 16 vCPUs (AMD EPYC).", "Together these used 5.6 vCPU-minutes.", "Of these, the runs added for a study of the band edges with spin–orbit coupling (methods run: r²SCAN+SOC) used 2.7 vCPU-minutes.", "A calculation may also rest on runs that weren't added for it."]}}